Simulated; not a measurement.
{"formula": "CaPtO3", "space_group": "Cmcm", "property": "the elastic constants, and the bulk, shear and Young's moduli", "method": {"name": "small strains, starting from the crystal as relaxed in vdW-DF-cx", "program": "VASP 6.6.1", "run_in": "vdW-DF-cx", "as_run": ["VASP strained the relaxed crystal, in vdW-DF-cx."], "in_general": "The cell is strained slightly along each independent direction, its atoms are relaxed, and the elastic constants are read from the stresses, in the ground state's own method and magnetic order. The moduli are Hill's means for a dense polycrystal at 0 K. They say how a perfect crystal gives at first, and nothing of when it yields or breaks. Our DFT code, VASP or ABINIT gives the forces and stresses, and our own scripts fit the constants to them. Outside our DFT code they also relax the atoms, and they correct VASP's stress for its cutoff."}, "notes": ["VASP strained the relaxed crystal, in vdW-DF-cx."], "structure": {"cell": {"a": 3.148, "b": 9.819, "c": 7.349}, "sites": [["Ca", "4c", 0, 0.249, 0.25], ["Pt", "4a", 0, 0, 0], ["O", "4c", 0, 0.9158, 0.25], ["O", "8f", 0, 0.3707, 0.5467]], "relaxed_in": "vdW-DF-cx", "starting_structure": "a measured one from the Crystallography Open Database"}, "values": {"bulk_modulus_in_GPa": 164, "shear_modulus_in_GPa": 76, "Young's_modulus_in_GPa": 198}, "notes_on_the_results": {"notes": ["Elastic constants in GPa (atoms relaxed under strains of about 1%, x along a and y in the plane of a and b): C₁₁ = 354, C₁₂ = 99.2, C₁₃ = 68.8, C₂₂ = 220, C₂₃ = 128, C₃₃ = 320, C₄₄ = 69.2, C₅₅ = 46.8, C₆₆ = 90.8.", "A polycrystal, by Hill's mean: bulk modulus 164 GPa, shear modulus 76.1 GPa, Young's modulus 198 GPa, Poisson's ratio 0.30."]}, "run_times": {"this_calculation": ["The learned potential PET-OMat, finite-difference Hessian to precondition DFT's relaxation, 7 runs (10 atoms): 7 to 15 s each on 4 vCPUs, summing to 70 s.", "VASP, vdW-DF-cx relaxation in a fixed cell for the elastic constants, 7 runs (10 atoms, 162 k-points): from 2.3 min (2 steps) to 4.8 min (3 steps) on 16 vCPUs, summing to 24 min.", "Together these used 6.5 vCPU-hours."]}}